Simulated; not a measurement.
{"formula": "GdDyBr6", "space_group": "C2", "property": "magnetic ground state among collinear orders", "method": {"name": "r²SCAN+rVV10", "program": "our DFT code", "known_error": "On compounds whose moments are Gd's in our tests, it told rightly whether a magnet has a net moment or is an antiferromagnet in 74 of 88, and gave a net moment to 14 of the 68 antiferromagnets. Its competing phases and elements may have used any of our builds. Put on one zero, their energies agreed within 0.13 meV per atom in nine of ten, but about one magnetic run in fifty ended in another state."}, "notes": ["The moments are spins alone, and a site's is that within a sphere whose radius is about 0.4 of its atom's shortest bond.", "Dy is calculated as trivalent, with its 4f electrons held in the core, so their moment and levels are left out. Its PAW file is pslibrary's, regenerated with an added f projector that was set by agreement with VASP.", "The gap in r²SCAN+rVV10 is usually too narrow, but the 4f levels that are left out, above all Pr's and Tb's, can really lie inside a wide gap, and make the real one narrower still."], "caution": "Some of these results are doubtful; see the notes after them.", "values": {"magnetic_order_without_the_4f_moments_of_Dy": "ferromagnetic", "kind_of_order_is_decided_in_this_method": false, "net_moment_without_the_4f_moments_of_Dy_μB_per_formula_unit": 7.0, "magnetisation_without_the_4f_moments_of_Dy_T": 0.29, "site_moments_without_the_4f_moments_of_Dy_μB": {"Gd": 6.97}}, "structure": {"cell": {"a": 7.12, "b": 12.299, "c": 6.78, "beta": 110.43}, "sites": [["Gd", "2a", 0, 0, 0], ["Dy", "2a", 0, 0.3328, 0], ["Br", "4c", 0.2306, 0.1682, 0.2548], ["Br", "4c", 0.2409, 0.3394, 0.7522], ["Br", "4c", 0.2461, 0.9913, 0.7514]], "relaxed_in": "r²SCAN+rVV10", "starting_structure": "a calculated one from the Open Quantum Materials Database"}, "ground_state": {"method": "r²SCAN+rVV10", "program": "our DFT code", "energy_above_hull_meV_per_atom": 16}, "notes_on_the_results": {"notes": ["The magnetic order is undecided, since the lowest states are too close to rank with confidence. One of them has opposed spins and no net moment, and the values are for another.", "This is the lowest state found from six collinear starts. With the full k-points, and relaxed only where that promised a gain, the best other state, in which the share of Gd–Gd pairs that are opposed is all at 6.78 Å and 2/3 at 7.11 Å, lies within 0.1 meV per Gd of it. The gap depends on the order: in r²SCAN+rVV10 and on the same k-points, another state, with opposed spins and no net moment, has a gap that is 0.05 eV wider."]}}